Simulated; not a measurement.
{"formula": "YNiSi2", "space_group": "R-3m", "property": "Bader charges", "method": {"name": "r²SCAN, with Bader's analysis of the density", "program": "our DFT code", "known_error": "In our tests on over 100 crystals, our DFT code's and VASP's mean charges of an element differed by 0.01 e in the median, and by about 0.3 e at most, in perchlorates, where our DFT code's match a calculation with all the electrons."}, "notes": ["A Bader charge is not an oxidation state: in a salt it's usually smaller, and in an alloy it also counts how the atoms share the space.", "Our own script averages the atoms' charges, and gives any maximum of the density on a bond between two like atoms of a non-metal or metalloid to those atoms.", "Electrons between the atoms, as in an electride, count as an atom's unless the density has a maximum there."], "structure": {"cell": {"a": 3.858, "c": 15.299}, "sites": [["Y", "3a", 0, 0, 0], ["Ni", "3b", 0, 0, 0.5], ["Si", "6c", 0, 0, 0.2097]], "relaxed_in": "r²SCAN", "starting_structure": "a calculated one from the Alexandria database"}, "values": {"mean_charges_e": {"Y": 1.64, "Ni": -0.85, "Si": -0.39}, "mean_basin_volumes_Å3": {"Y": 15.6, "Ni": 14.8, "Si": 17.7}}, "ground_state": {"method": "r²SCAN", "program": "our DFT code", "energy_above_hull_meV_per_atom": 69, "magnetic_order": "none"}, "notes_on_the_results": {"notes": ["The remaining notes are on the crystal's structure and ground state.", "The crystal lies 69 meV per atom above another structure of this formula, one from the Materials Project in space group Cmcm."]}, "run_times": {"this_property": ["Our DFT code, r²SCAN single point with Bader charges (4 atoms, 4,000 k-points): 34 s on 4 vCPUs (Intel Xeon)."]}}